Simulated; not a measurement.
{"formula": "ScPd2Ga", "space_group": "P6_3/mmc", "property": "electric field gradients and quadrupole couplings", "method": {"name": "r²SCAN", "program": "our DFT code", "known_error": "In our tests on 74 crystals, 83 quadrupole couplings of various elements lay typically 10% from the measured ones, and within 25% four times in five, though small ones can be far off."}, "notes": ["The gradients are for atoms at rest. Vzz is the tensor's principal value of largest size. A coupling is the size of eQVzz/h, for the isotope's tabulated quadrupole moment Q (Stone, IAEA, INDC(NDS)-0833, 2021).", "The gradient at Pd is what is left of large parts that cancel. In our repeats of gradients over 0.3 × 10²¹ V/m² that passed our other checks, our DFT code's and VASP's sizes differed by over a quarter at 3 of 36 sites of Pd and 12 of 55 of Pt."], "caution": "Some of these results are doubtful; see the notes after them.", "values": {"sites": {"Sc": {"Vzz_1e21_V_per_m2": -2.21, "asymmetry": 0.0, "isotope": "45Sc", "quadrupole_coupling_size_MHz": 11.8, "highest_NQR_line_MHz": 2.52}, "Pd": {"Vzz_1e21_V_per_m2": -3.49, "asymmetry": 0.0, "isotope": "105Pd", "quadrupole_coupling_size_MHz": 55.7, "highest_NQR_line_MHz": 16.7}, "Ga": {"Vzz_1e21_V_per_m2": 10.1, "asymmetry": 0.0, "Vzz_axis": "along c", "isotope": "69Ga", "quadrupole_coupling_size_MHz": 41.7, "highest_NQR_line_MHz": 20.8}}}, "structure": {"cell": {"a": 4.278, "c": 8.559}, "sites": [["Sc", "2c", "1/3", "2/3", 0.25], ["Pd", "4f", "1/3", "2/3", 0.5851], ["Ga", "2a", 0, 0, 0]], "relaxed_in": "r²SCAN", "starting_structure": "a calculated one from the Alexandria database"}, "ground_state": {"method": "r²SCAN", "program": "our DFT code", "energy_above_hull_meV_per_atom": 18, "magnetic_order": "none"}, "notes_on_the_results": {"notes": ["By Löwdin's projections, Ga's p orbital along the axis of Vzz holds 0.70 electrons, and the two across it 0.87 each on average. These counts move charge from anions to cations, so they compare only between sites with like neighbours, and to about 0.03 electron. In our tests an imbalance of under 0.2 electron followed the gradient poorly.", "At Sc and Pd, a coarser mesh of k-points may change the gradient by up to a quarter, or by 0.04 × 10²¹ V/m² where it is small.", "The remaining notes are on the crystal's structure and ground state.", "The crystal lies 18 meV per atom above another structure of this formula, a measured one (COD 1523491) in space group Fm-3m."]}, "run_times": {"this_property": ["Our DFT code, r²SCAN single point with electric field gradients (8 atoms, 3,610 k-points): 13 s on 16 vCPUs (AMD EPYC).", "Our DFT code, r²SCAN single point with electric field gradients (8 atoms, 1,800 k-points): 23 s on 4 vCPUs (AMD EPYC).", "Our DFT code, r²SCAN single point (8 atoms, 864 k-points): 19 s on 4 vCPUs (AMD EPYC).", "Together these used 6.3 vCPU-minutes."]}}